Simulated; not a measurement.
{"formula": "Sc2Mg3AgAu2", "space_group": "P-4m2", "property": "Mössbauer parameters", "of": {"nucleus": "197Au"}, "method": {"name": "r²SCAN", "program": "dft", "known_error": "Those of linear gold(I) were 11 to 38% too small, and those of square-planar gold(III) up to 1.9 mm/s off, most of all where the measured one is near zero."}, "notes": ["Spin–orbit coupling is left out, which can move the gradients at and beside Au. In our tests it moved some heavy elements' by next to nothing, and Bi's in Bi₂Se₃ by over half.", "The line was fitted to shifts from −1.47 to +2.45 mm/s, so one outside that range may be further off."], "values": {"sites": {"Au1": {"isomer_shift_mm_per_s": null, "quadrupole_splitting_mm_per_s": 1.27, "Vzz_1e21_V_per_m2": 12.0, "asymmetry": 0, "Vzz_axis": "along c"}, "Au2": {"isomer_shift_mm_per_s": null, "quadrupole_splitting_mm_per_s": -1.3, "Vzz_1e21_V_per_m2": -12.2, "asymmetry": 0, "Vzz_axis": "along c"}}}, "structure": {"cell": {"a": 4.742, "c": 6.718}, "sites": [["Sc", "2g", 0, 0.5, 0.2603], ["Mg", "1a", 0, 0, 0], ["Mg", "2g", 0, 0.5, 0.7447], ["Ag", "1c", 0.5, 0.5, 0.5], ["Au", "1b", 0.5, 0.5, 0], ["Au", "1d", 0, 0, 0.5]], "relaxed_in": "r²SCAN", "starting_structure": "a calculated one from the Open Quantum Materials Database"}, "ground_state": {"method": "r²SCAN", "program": "dft", "energy_above_hull_meV_per_atom": 56, "magnetic_order": "none"}, "notes_on_the_results": {"notes": ["The parameters are for atoms at rest. Velocities are for the γ ray of 77.3 keV. The splitting has the sign of eQVzz, for the ground level's tabulated quadrupole moment Q of +547 mb (Stone, IAEA, INDC(NDS)-0833, 2021). A site's number counts its element's sites in the structure's order.", "At Au1 the isomer shift comes out as +4.64 mm/s.", "At Au2 the isomer shift comes out as +5.28 mm/s.", "By Löwdin's projections in the DFT code, Au1's d orbitals hold 9.68 electrons, and dxy + dx²−y² − (dxz + dyz)/2 − dz² is −0.01, with z along the axis of Vzz; Au2's d orbitals hold 9.67 electrons, and dxy + dx²−y² − (dxz + dyz)/2 − dz² is +0.01, with z along the axis of Vzz. These counts move charge from anions to cations, so they compare only between sites with like neighbours, and to about 0.03 electron. A positive imbalance makes Vzz more positive, but uneven p orbitals, which aren't counted, often outweigh it.", "The isomer shift is against a source in Pt, from the density at the nucleus by a straight line that is fitted to the measured shifts of 12 sites. It misses those by nearly a fifth of their range, so the shift isn't given as a value."]}, "run_times": {"this_property": ["r²SCAN single point with electric field gradients (8 atoms, 2,592 k-points): 77 s on 4 vCPUs (Intel Xeon).", "r²SCAN single point with electric field gradients on a coarser k-mesh as a check (8 atoms, 1,210 k-points): 92 s on 4 vCPUs (Intel Xeon).", "r²SCAN single point (8 atoms, 576 k-points): 38 s on 4 vCPUs (AMD EPYC).", "Together these used 14 vCPU-minutes."]}}